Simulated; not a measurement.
{"series": "Knocking Ti, kicked with any ligands of its own, off bare TiN(100), along the normal, after a modification (6 in the cell, or 8.4 per nm²)", "what_changes": "the modifier, and with it the site", "about": "These values are gathered from the members' own records, and the series may have further members that aren't given here. A pair of members is compared in the methods that have both. The methods disagree on it if two put it in opposite orders, each by more than any stated margin, and it's otherwise too close to tell if one is within that margin. Signs are counted likewise. A percentage is null where the mean size is within the margin. Agreement between methods doesn't show that they're right.", "quantities": [{"quantity": "the least kick that takes it off, in eV", "methods_and_checks": ["Molecular dynamics in r²SCAN in VASP, on few k-points, with each threshold found to within 3%. Where surfaces are compared, each has one site, chosen for its few bonds to the host, and beside a foreign atom if any is. It needn't be the easiest site. A group's atoms all get the same velocity, and the threshold for a recoil of just one of them could be quite different. A sample was searched again in other functionals. Three thresholds in r²SCAN were checked against electron-beam damage. A threshold's largest part is the energy to free an atom, which was checked by 24 elements' cohesive energies, without zero-point or spin–orbit terms. In r²SCAN those are a mean of 0.36 eV (6%) off, and the differences between elements 0.51 eV (25%), of which 94% have the right sign. The three thresholds meet the marks that were set beforehand, and those differences miss theirs, of 20%. Neither check has a surface of this sort, so it's unchecked."], "members": [{"member": "N replaced by 2 O: Ti from atom 50, with 4 bonds to O", "r²SCAN": 15.1}, {"member": "N replaced by 3 F: TiF from atom 46, with 5 bonds to F", "note": "TiF₂ leaves.", "r²SCAN": 10.2}, {"member": "N replaced by O: Ti from atom 40, with 5 bonds to N and O", "r²SCAN": 6.6}, {"member": "added Cl: TiCl from atom 48, with 5 bonds to N", "r²SCAN": 10.4}, {"member": "added F: TiF from atom 40, with 5 bonds to N", "note": "After a weaker kick it comes back while moving fast sideways, and might then bounce off.", "r²SCAN": 10.5}, {"member": "added H: TiH from atom 51, with 5 bonds to H and N", "r²SCAN": 8.57}, {"member": "added O: Ti from atom 51, with 5 bonds to N and O", "r²SCAN": 19.1}]}, {"quantity": "the frozen removal energy, in eV", "methods_and_checks": ["In VASP, on few k-points. The energy to take the kicked atoms far away with every atom frozen, theirs and the slab's, as single points on the r²SCAN structure. The slab and the free atoms are each neutral, and each the lowest that a few starting spins led to. The other methods start from r²SCAN's electronic states, and only rVV10 has long-range dispersion. Nothing relaxes, so it's more than a desorption energy. It can't be measured."], "members": [{"member": "N replaced by 2 O: Ti from atom 50, with 4 bonds to O", "r²SCAN": 15.1, "r²SCAN+rVV10": 15.34, "PBEsol": 15.81, "RPBE": 13.82}, {"member": "N replaced by 3 F: TiF from atom 46, with 5 bonds to F", "r²SCAN": 8.12, "r²SCAN+rVV10": 8.35, "PBEsol": 7.73, "RPBE": 6.47}, {"member": "N replaced by O: Ti from atom 40, with 5 bonds to N and O", "r²SCAN": 6.93, "r²SCAN+rVV10": 7.26, "PBEsol": 8.44, "RPBE": 6.5}, {"member": "added Cl: TiCl from atom 48, with 5 bonds to N", "r²SCAN": 7.9, "r²SCAN+rVV10": 8.42, "PBEsol": 8.99, "RPBE": 6.81}, {"member": "added F: TiF from atom 40, with 5 bonds to N", "r²SCAN": 8.25, "r²SCAN+rVV10": 8.63, "PBEsol": 9.14, "RPBE": 7.37}, {"member": "added H: TiH from atom 51, with 5 bonds to H and N", "r²SCAN": 7.8, "r²SCAN+rVV10": 8.14, "PBEsol": 9.07, "RPBE": 7.16}, {"member": "added O: Ti from atom 51, with 5 bonds to N and O", "r²SCAN": 18.31, "r²SCAN+rVV10": 18.56, "PBEsol": 18.89, "RPBE": 16.86}], "agreement": {"margin": 0.1, "all methods": {"on_each_member's_sign": {"agree": 7, "disagree": 0}, "on_each_pair's_order": {"agree": 16, "disagree": 4, "too_close_to_tell": 1}}, "r²SCAN+rVV10 against r²SCAN": {"on_each_member's_sign": {"agree": 7, "disagree": 0}, "on_each_pair's_order": {"agree": 19, "disagree": 0, "too_close_to_tell": 2}, "mean_difference": 0.327, "mean_absolute_difference_as_percent_of_the_mean_size": 3.2, "mean_absolute_difference_in_changes_between_members_as_percent_of_their_mean_size": 2.5}, "PBEsol against r²SCAN": {"on_each_member's_sign": {"agree": 7, "disagree": 0}, "on_each_pair's_order": {"agree": 16, "disagree": 3, "too_close_to_tell": 2}, "mean_difference": 0.809, "mean_absolute_difference_as_percent_of_the_mean_size": 8.9, "mean_absolute_difference_in_changes_between_members_as_percent_of_their_mean_size": 15.2}, "RPBE against r²SCAN": {"on_each_member's_sign": {"agree": 7, "disagree": 0}, "on_each_pair's_order": {"agree": 17, "disagree": 2, "too_close_to_tell": 2}, "mean_difference": -1.06, "mean_absolute_difference_as_percent_of_the_mean_size": 10.2, "mean_absolute_difference_in_changes_between_members_as_percent_of_their_mean_size": 11.6}}}]}